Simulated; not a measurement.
{"formula": "V6FeGa", "space_group": "Pm-3", "property": "magnetic moments under pressure", "method": {"name": "r²SCAN, from cells of slightly less and more volume with the shape and atoms relaxed, at 0 K", "program": "dft", "known_error": "In our tests of r²SCAN on three strongly magnetic metals, the net moment's fall with pressure was within 12% of the measured one in two of them, but three times too small in YFe₂, and in 29 crystals whose d ln m/d ln V was 1 or more, another meta-GGA found no magnetic order in half, and typically differed by a factor of two in the rest."}, "notes": ["The remaining notes are on the crystal's structure and ground state.", "r²SCAN puts the magnetic metals Cr, Fe and Co too low in energy beside many of their compounds, so one that has been made can seem unstable, most of all where that element is among its competing phases.", "r²SCAN can give a metal moments that are too large, or that the real one lacks, and can choose the wrong order."], "values": {"log_moment_slope_with_log_volume": 4.67, "hydrostatic_bulk_modulus_GPa": 174}, "structure": {"cell": {"a": 4.699}, "sites": [["V", "6f", 0.2421, 0, 0.5], ["Fe", "1a", 0, 0, 0], ["Ga", "1b", 0.5, 0.5, 0.5]], "relaxed_in": "r²SCAN", "starting_structure": "a calculated one from the Open Quantum Materials Database"}, "ground_state": {"method": "r²SCAN", "program": "dft", "energy_above_hull_meV_per_atom": 20, "magnetic_order": "ferrimagnetic"}, "notes_on_the_results": {"notes": ["With 2% less and more volume (steps of 0.02 in ln V), and the shape and atoms relaxed, in the same magnetic order, the pressure changes by +3.59 and −3.36 GPa, which is a bulk modulus of 174 GPa.", "The integral of the spin density's size, which is 0.54 μB per atom, changes by −10.12% when squeezed and by +8.55% when stretched, so d ln m/d ln V is 4.67. The net moment changes by −0.059 and +0.059 μB per formula unit."]}, "run_times": {"this_property": ["r²SCAN relaxation in a fixed cell, 3 runs (8 atoms, 864 k-points, spin-polarised): from 10 s (1 step) to 13 s (3 steps) on 16 vCPUs (AMD EPYC), summing to 35 s."]}}